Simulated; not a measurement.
{"series": "Guests making the same hops into vacancies of amorphous Cu₅₀Zr₅₀, in which only the guest changes", "guest": "Mg", "host": "amorphous Cu₅₀Zr₅₀", "what": "One Mg atom on a site of Cu or Zr, hopping into a vacancy of that site's element beside it. A real glass needn't diffuse by vacancies, which can close up, above all when it's warm.", "method": "Plane-wave PAW DFT in our DFT code, in neutral cells at the host's own lattice, with a Gaussian smearing of 0.1 eV and no vibrational terms. r²SCAN relaxed the atoms to about 0.025 eV/Å, and ran climbing-image elastic bands to 0.06, at the one k-point (¼, ¼, ¼) and without the program's default test that a top has only one unstable direction. Its energies are single points with a search for lower electronic states, on a shifted 2×2×2 mesh, with a smooth cutoff centred on 510 eV, and are extrapolated to no smearing. PBEsol and RPBE have the same structures, scaled to the host's volume in that functional, with no relaxation or search of their own, so a very low barrier can come out negative. They start from r²SCAN's state, or for a foreign guest from V to Ni afresh, with a moment on it.", "search": "The learned potential PET-MAD-S 1.6 tried 96 random vacancies, each with up to three of its nearest like atoms. 54 stayed open at both ends of a hop with a barrier, and each took its easiest such hop. r²SCAN ran 12 of them for the host's own atom, and these are among those that it confirmed. So they aren't a fair sample of all its sites, and probably favour that atom over a guest. A guest starts from that atom's band. The potential also relaxed three bowed paths for it, and r²SCAN ran the lowest that went another way, if that was about as low. Other neighbours' hops, and the vacancy's way back round the guest, weren't tried.", "definitions": "The substitution energy is that of exchanging a host atom for the guest, with both elements as reservoirs. It and the binding count from any lower state to which the host relaxed once its atom was put back (host_settled_by_eV). A vacancy's formation energy is against its own element too. The binding is positive where the guest makes the vacancy cheaper to form. The barrier is the path's top over its start. The activation over the host's own atom is the guest's barrier, less that atom's on the same hop and less the binding. An element's reference is its crystal, relaxed in each functional: hexagonal close-packed Mg; face-centred cubic Cu; hexagonal close-packed Zr. A rate is (kT/h) exp(−barrier/kT), with that prefactor assumed, for a guest that is already at the start. It ignores the hop back, and so is no rate of diffusion. Neighbours lie within 0.45 Å of the sum of the two covalent radii. Charges and volumes are Bader's, and are null where the program warned of unstable basins at or beside the guest, and for Be, whose charges proved erratic. Moments are Hirshfeld's, and in a host that is otherwise no magnet a small one on the cell alone may be an artefact. atoms_near lists those within 3.6 Å of the guest, by their x, y and z from it in Å. band is at the one k-point, and gives each image's distance of the guest from its start in Å, and its energy in eV. Of the other bands, an unfinished one was usually stopped as too high, so its top is no saddle, and one to no well ends under 0.05 eV below its top. band's_warnings are the program's own codes. estimated_change_at_a_relaxed_volume_eV comes from the pressures and the bulk modulus, and isn't included in any value.", "lab_check": "This missed its check. In 14 cases in glasses of metals alone, changes between guests in the main method's mean activation over the host's own atom were set against those in measured activation energies of diffusion (Hahn et al., 1987; Dörner and Mehrer, 1991; Sharma et al., 1994; Faupel et al., 2003). They were off by a mean of 0.28 eV, or 99% of their measured size, and 3 of the 6 over 0.3 eV had the right sign. No barrier, binding, substitution energy or vacancy's energy was checked by itself.", "known_errors": "Sites differ, and one guest's barriers in one host scatter by a median 60% of their mean. A missed path leaves a barrier too high. Twice as many bowed paths from another seed moved 48 barriers by a mean of 0.000 eV (0.0% of their mean size). Going from the one k-point to the mesh moved 1309 barriers of voids and vacancies by a mean of 0.05 eV (5% of their mean size), and a 3×3×3 mesh then moved 16 voids' barriers by a mean of 0.02 eV (1% of their mean size). VASP's r²SCAN, on the same structures, differed from 23 barriers by a mean of 0.005 eV (0.5% of their mean size). The test of a top's order left 13 voids' barriers unchanged, 12 of them in metallic glasses. Three more, in trial cells of nitrides, gave no comparison, as the repeat found a lower start. No larger cell was tried.", "the_host": {"cells": "3 periodic cells with no surface, chosen from four or five for a low energy and no strong Bragg peak, though so small a cell can be partly ordered or demixed. Learned potentials quenched them from the melt (NEP89, under 1 GPa, at about 1 and 6 K/ps). The learned PET-MAD-S 1.6 annealed each briefly and kept whichever of 530 or more local disturbances, swaps of unlike atoms among them, lowered it, and r²SCAN relaxed it to about zero stress. Such a glass can still settle further, and a deposited film can be more porous, less pure or crystalline.", "atoms_in_a_cell": {"Cu": 50, "Zr": 50}, "in_r²SCAN_without_spin": {"density_g_cm3": 7.39, "one_cell's_rough_bulk_modulus_GPa": 120, "states_at_the_Fermi_level_per_eV_and_atom": 0.82}}, "over_the_hops": {"on_Cu_sites": {"substitution_energy_eV": {"count": 3, "mean": {"r²SCAN": 1.14, "PBEsol": 1.1, "RPBE": 0.99}, "r²SCAN's_range": [0.97, 1.43], "r²SCAN's_standard_error": 0.15, "methods'_agreement_beyond_0.05_eV": {"on_each_member's_sign": {"agree": 3, "disagree": 0}, "on_each_pair's_order": {"agree": 3, "disagree": 0}}}, "binding_to_the_vacancy_eV": {"count": 1, "mean": {"r²SCAN": 0.42, "PBEsol": 0.43, "RPBE": 0.43}, "methods'_agreement_beyond_0.05_eV": {"on_each_member's_sign": {"agree": 1, "disagree": 0}}}, "barrier_eV": null, "activation_over_the_host's_own_atom_eV": null}, "on_Zr_sites": {"substitution_energy_eV": {"count": 1, "mean": {"r²SCAN": 0.15, "PBEsol": 0.16, "RPBE": 0.11}, "methods'_agreement_beyond_0.05_eV": {"on_each_member's_sign": {"agree": 1, "disagree": 0}}}, "binding_to_the_vacancy_eV": {"count": 1, "mean": {"r²SCAN": 0.02, "PBEsol": -0.07, "RPBE": -0.01}, "methods'_agreement_beyond_0.05_eV": {"on_each_member's_sign": {"agree": 0, "disagree": 0, "too_close_to_tell": 1}}}, "barrier_eV": {"count": 1, "mean": {"r²SCAN": 0.44, "PBEsol": 0.36, "RPBE": 0.35}, "methods'_agreement_beyond_0.05_eV": {"on_each_member's_sign": {"agree": 1, "disagree": 0}}}, "activation_over_the_host's_own_atom_eV": {"count": 1, "mean": {"r²SCAN": 0.16, "PBEsol": 0.18, "RPBE": 0.07}, "methods'_agreement_beyond_0.05_eV": {"on_each_member's_sign": {"agree": 1, "disagree": 0}}}}}, "hops": [{"hop": 1, "cell": 1, "between_sites_of": "Cu", "no_barrier": "From both sites the guest relaxed to within 1 Å of one place, so it makes no hop between them.", "substitution_energy_eV": {"r²SCAN": 1.02, "PBEsol": 1.01, "RPBE": 0.88}, "binding_to_the_vacancy_eV": {"r²SCAN": 0.42, "PBEsol": 0.43, "RPBE": 0.43}, "barrier_of_the_host's_own_atom_eV": {"r²SCAN": 0.57, "PBEsol": 0.59, "RPBE": 0.5}, "vacancy's_formation_energy_with_no_guest_eV": {"r²SCAN": 0.63, "PBEsol": 0.57, "RPBE": 0.49}, "in_r²SCAN": {"with_no_vacancy": {"distance_from_the_site_Å": 0.3, "neighbours": {"Cu": {"count": 5, "shortest_Å": 2.47, "mean_Å": 2.72}, "Zr": {"count": 6, "shortest_Å": 2.87, "mean_Å": 2.95}}, "charge_e": 1.43, "volume_Å³": 6.1, "moment_μB": 0.0}, "at_the_start": {"neighbours": {"Cu": {"count": 4, "shortest_Å": 2.72, "mean_Å": 2.84}, "Zr": {"count": 7, "shortest_Å": 2.86, "mean_Å": 3.1}}, "charge_e": 1.39, "volume_Å³": 7.1, "moment_μB": 0.0, "atoms_near": "Cu -0.08 1.38 -2.34; Cu -2.15 0.71 1.64; Zr 2.22 -1.77 0.37; Zr -2.45 1.05 -1.14; Cu -0.82 -2.43 -1.38; Cu 2.19 0.77 1.83; Zr 1.75 2.34 -0.49; Zr 0.09 -1.10 2.88; Zr -2.25 -1.92 0.89; Cu -1.29 2.98 0.28; Zr -0.08 2.13 2.49; Zr 2.26 -0.19 -2.69"}}}, {"hop": 2, "cell": 1, "between_sites_of": "Zr", "barrier_eV": {"r²SCAN": 0.44, "PBEsol": 0.36, "RPBE": 0.35}, "end_over_start_eV": {"r²SCAN": 0.06, "PBEsol": 0.02, "RPBE": 0.05}, "substitution_energy_eV": {"r²SCAN": 0.15, "PBEsol": 0.16, "RPBE": 0.11}, "binding_to_the_vacancy_eV": {"r²SCAN": 0.02, "PBEsol": -0.07, "RPBE": -0.01}, "activation_over_the_host's_own_atom_eV": {"r²SCAN": 0.16, "PBEsol": 0.18, "RPBE": 0.07}, "barrier_of_the_host's_own_atom_eV": {"r²SCAN": 0.26, "PBEsol": 0.25, "RPBE": 0.29}, "vacancy's_formation_energy_with_no_guest_eV": {"r²SCAN": 2.32, "PBEsol": 2.31, "RPBE": 2.01}, "log10_of_the_hop's_rate_per_s": {"100 °C": {"r²SCAN": 6.9, "PBEsol": 8.1, "RPBE": 8.1, "spread": 1.2}, "400 °C": {"r²SCAN": 9.8, "PBEsol": 10.5, "RPBE": 10.5, "spread": 0.7}}, "in_r²SCAN": {"with_no_vacancy": {"distance_from_the_site_Å": 0.1, "neighbours": {"Cu": {"count": 6, "shortest_Å": 2.68, "mean_Å": 2.79}, "Zr": {"count": 7, "shortest_Å": 3.06, "mean_Å": 3.22}}, "charge_e": 1.52, "volume_Å³": 6.2, "moment_μB": 0.0}, "at_the_start": {"neighbours": {"Cu": {"count": 6, "shortest_Å": 2.68, "mean_Å": 2.83}, "Zr": {"count": 6, "shortest_Å": 3.11, "mean_Å": 3.21}}, "charge_e": 1.5, "volume_Å³": 6.9, "moment_μB": 0.0}, "at_the_top": {"neighbours": {"Cu": {"count": 4, "shortest_Å": 2.59, "mean_Å": 2.73}, "Zr": {"count": 3, "shortest_Å": 3.07, "mean_Å": 3.13}}, "charge_e": 1.48, "volume_Å³": 7.9, "moment_μB": 0.0, "atoms_near": "Cu 1.01 2.05 -1.22; Cu -0.56 -2.12 1.55; Cu -1.13 2.43 0.20; Cu 0.21 -1.28 -2.64; Zr 1.37 -2.69 -0.54; Zr -2.32 0.53 1.96; Zr 2.87 -0.04 -1.51; Cu -0.16 1.99 2.61; Cu -1.96 -0.02 -2.95; Cu 0.88 0.83 -3.36"}, "moving_most_across_the_top": "the guest", "at_the_end": {"neighbours": {"Cu": {"count": 5, "shortest_Å": 2.65, "mean_Å": 2.76}, "Zr": {"count": 5, "shortest_Å": 3.12, "mean_Å": 3.29}}, "charge_e": 1.49, "volume_Å³": 7.2, "moment_μB": 0.0, "cell's_moment_μB": 0.7}, "jump_Å": 2.66, "neighbours_left_behind": 7, "other_atoms_that_moved_over_1_Å": [], "band": [[0.0, 0.0], [0.2, 0.05], [0.8, 0.28], [1.4, 0.43], [2.0, 0.32], [2.4, 0.17], [2.7, 0.1]], "moved_with_spin": false, "rise_in_the_cell's_pressure_from_start_to_top_GPa": 0.01, "estimated_change_at_a_relaxed_volume_eV": {"barrier": 0.0}}}, {"hop": 3, "cell": 2, "between_sites_of": "Cu", "no_barrier": "Beside this guest, a host atom (Zr) moved into the vacancy, so the guest doesn't make this hop.", "no_binding": "The vacancy didn't stay open beside this guest.", "substitution_energy_eV": {"r²SCAN": 0.97, "PBEsol": 0.83, "RPBE": 0.77}, "barrier_of_the_host's_own_atom_eV": {"PBEsol": 1.83}, "vacancy's_formation_energy_with_no_guest_eV": {"PBEsol": 1.41, "RPBE": 1.33}, "in_r²SCAN": {"with_no_vacancy": {"distance_from_the_site_Å": 0.3, "neighbours": {"Cu": {"count": 3, "shortest_Å": 2.55, "mean_Å": 2.77}, "Zr": {"count": 9, "shortest_Å": 2.81, "mean_Å": 3.04}}, "charge_e": null, "moment_μB": 0.0, "cell's_moment_μB": 0.8}, "at_the_start": {"neighbours": {"Cu": {"count": 2, "shortest_Å": 2.45, "mean_Å": 2.62}, "Zr": {"count": 9, "shortest_Å": 2.92, "mean_Å": 3.07}}, "charge_e": null, "moment_μB": 0.0, "atoms_near": "Cu -2.08 1.16 -0.59; Cu 0.22 2.46 -1.28; Zr 2.27 -1.41 1.18; Zr -1.97 -2.00 -0.93; Zr 1.70 2.27 0.99; Zr 0.02 0.42 2.99; Zr 0.97 -2.13 -1.94; Zr 2.60 0.45 -1.54; Zr -0.49 0.50 -3.07; Zr -2.62 -0.45 1.72; Zr -0.50 -2.65 1.92"}}}, {"hop": 4, "cell": 3, "between_sites_of": "Cu", "no_barrier": "From both sites the guest relaxed to within 1 Å of one place, so it makes no hop between them.", "no_binding": "The guest's places with and without the vacancy are 2.1 Å apart, so the difference between two sites would count as binding.", "doubts": ["At the start, the guest lies over 1 Å from its place in the hop of the host's own atom."], "substitution_energy_eV": {"r²SCAN": 1.43, "PBEsol": 1.47, "RPBE": 1.31}, "barrier_of_the_host's_own_atom_eV": {"r²SCAN": 0.12, "PBEsol": 0.07, "RPBE": 0.08}, "in_r²SCAN": {"with_no_vacancy": {"distance_from_the_site_Å": 0.1, "neighbours": {"Cu": {"count": 3, "shortest_Å": 2.49, "mean_Å": 2.55}, "Zr": {"count": 7, "shortest_Å": 2.77, "mean_Å": 2.95}}, "charge_e": null, "moment_μB": 0.0, "cell's_moment_μB": 2.1}, "at_the_start": {"neighbours": {"Cu": {"count": 4, "shortest_Å": 2.64, "mean_Å": 2.74}, "Zr": {"count": 7, "shortest_Å": 2.98, "mean_Å": 3.05}}, "charge_e": null, "moment_μB": 0.0, "cell's_moment_μB": 0.2, "atoms_near": "Cu 1.17 2.36 0.07; Cu 2.48 0.52 1.10; Cu -0.70 -1.67 2.09; Cu -1.37 2.42 0.21; Zr 1.58 -2.44 0.67; Zr -1.52 -2.54 -0.41; Zr 2.62 -0.18 -1.47; Zr -2.81 0.29 -1.16; Zr -0.24 2.05 -2.27; Zr -2.31 0.67 1.91; Zr 0.62 1.09 2.89"}}}], "run_times": ["r²SCAN relaxations and elastic bands in our DFT code, for a hop into a vacancy, 6 runs (99 atoms): 24 to 49 s each on one H100.", "searches for lower electronic states, and single points in r²SCAN, PBEsol and RPBE, in our DFT code, 6 runs (99 to 100 atoms): 63 to 304 s each on one H200.", "a search for paths on the learned potential PET-MAD-S 1.6, 4 runs (99 atoms): 56 to 807 s each on 4 vCPUs (AMD EPYC).", "searches for lower electronic states, and single points in r²SCAN, PBEsol and RPBE, in our DFT code, 9 runs (99 to 100 atoms): 48 to 223 s each on one H100.", "r²SCAN relaxations in our DFT code, of a guest on the host's site, 4 runs (100 atoms): 183 to 1,120 s each on 8 vCPUs (AMD EPYC 9755, Intel Xeon).", "r²SCAN relaxations and elastic bands in our DFT code, for a hop into a vacancy, 2 runs (99 atoms): 30 to 34 s each on one H200.", "r²SCAN relaxation of an element's crystal in our DFT code, 3 runs (1 to 2 atoms): 7 to 12 s each on 8 vCPUs (AMD EPYC).", "PBEsol relaxation of an element's crystal in our DFT code, 3 runs (1 to 2 atoms): 6 to 8 s each on 8 vCPUs (AMD EPYC).", "RPBE relaxation of an element's crystal in our DFT code, 3 runs (1 to 2 atoms): 7 to 9 s each on 8 vCPUs (AMD EPYC)."]}